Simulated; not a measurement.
{"step": "CH4* → CH3* + H*", "face": "NiAl(110)", "about": "Part of a network of reactions for the thermal atomic layer deposition of NiAl on itself. The slab was cut from the crystal at rev-vdW-DF2's lattice (a = 2.881 Å), and is 6.2 Å thick, with its lowest 50% of atoms held and Al and Ni outermost. In rev-vdW-DF2 it had the lowest surface energy of 8 endings of 5 low-index faces that aren't polar, each in its smallest cell, at chemical potentials midway between those of the film's equilibria with its two neighbouring solids. In rev-vdW-DF2's tests of this slab with Cl, CO and an adatom, a finer k-mesh than the energies' moved an energy of adsorption by up to 0.02 eV (1.2%), a wider cell (where the site was the same) by 0.01 eV (1.1%), and more held layers by 0.04 eV (2.9%), where the percentages are of those energies' mean size.", "method": "Plane-wave PAW DFT in our DFT code. rev-vdW-DF2 made the structures and vibrations, from starts that learned potentials proposed, and r²SCAN+rVV10, optB88-vdW and RPBE are single points on those structures. optB88-vdW is close kin to rev-vdW-DF2, so their agreement shows little, and RPBE has no dispersion, so it binds large fragments too weakly. A star marks what is adsorbed. Each fragment is alone in its cell on a clean face, where a film that grows is crowded and rough. Energies are electronic, with no zero-point energy unless they say so. The slab is Al32Ni32, with its lowest 32 atoms held, in a cell of 0.94 nm² by 22.5 Å, with a dipole correction. Its k-mesh is 2×2 shifted for structures and 3×3 for energies, which are extrapolated from a Gaussian smearing of 0.2 eV. Each energy had a search for lower electronic states. rev-vdW-DF2's also tested for a magnet, and the other methods have spin only where it found one. Wavenumbers are with the slab held still, so by the reduced mass the stretch of a bond to one of its atoms is too low, by up to about half where that atom is much the lighter. Reactants and products are each at their lowest found, and apart, from runs that aren't among those timed here. Free molecules and solids were relaxed in rev-vdW-DF2 too, in cells and meshes of their own, and each method has one cutoff for them and the slab. Atoms count as bonded within 1.22 times the sum of their covalent radii plus 0.1 Å, and hollows of different stacking aren't told apart.", "search": "The learned potential PET-MAD began 18 scans and 40 guesses with the bonds half made, and refined the lowest, which it also tried at 24 other places. Another learned potential climbed from 32 copies of the lowest tops. DFT tried 2 of the lowest paths, and a lower one may exist. Moves between sites and conformers are taken to be faster than the step. One calculator jumped between all these structures, which is the likely cause of any warning on its trajectory's energy.", "known_errors": ["Against 15 barriers of small molecules on Ru, Rh, Ir and NiAl, derived from measurements (three are those of functionals that match molecular beams, one of them RPBE), the mean absolute error was 0.41 eV (46% of the mean size) in rev-vdW-DF2, 0.50 (55%) in r²SCAN+rVV10, 0.35 (39%) in optB88-vdW and 0.16 (18%) in RPBE. On average rev-vdW-DF2 put the 7 from the gas 0.56 eV (77%) too low, the 5 splittings on the surface 0.29 eV (31%) too low and the 3 recombinations 0.28 eV (22%) too high. In rev-vdW-DF2, 29 differences between them of over 0.2 eV (0.87 on average) were 58% off, and 86% had the right sign. So rev-vdW-DF2 missed our pass mark (0.2 eV and 25%, with differences under 50% off and 85% right in sign). RPBE met it. Trends between faces are barely tested. No measured case had a halogen, a precursor or a large ligand, or was on Mo or a silicide.", "A random 162 steps were searched again on PET-MAD alone, about three times as hard and from another seed. In rev-vdW-DF2 its top was over 0.1 eV lower (about 14% of a typical barrier) in 24, and that much higher in 11. Only 10 of the lower ones were converged saddles that lead to the products, and those were at most 0.5 eV lower.", "As a test of the program alone, VASP made r²SCAN+rVV10 single points on the same structures for 1099 steps of smaller fragments without spin. Its barriers differed from our DFT code's by a mean 0.004 eV (0.6% of their mean size), and by at most 0.03."], "outcome": "The top is a saddle that was converged on DFT's forces, with a negative curvature along its mode. DFT relaxations from its two sides gave the structures before and after it. Those could stop at 0.05 eV/Å, so either may be a shelf and no true minimum.", "top_above_the_reactants_eV": {"rev-vdW-DF2": 1.36, "r²SCAN+rVV10": 1.3, "optB88-vdW": 1.46, "RPBE": 1.67, "range": "0.37 eV, 26% of their mean size (0.16 eV without RPBE)"}, "top_above_the_free_molecule_eV": {"rev-vdW-DF2": 1.25, "r²SCAN+rVV10": 1.18, "optB88-vdW": 1.32, "RPBE": 1.72, "range": "0.54 eV, 39% of their mean size (0.14 eV without RPBE)", "signs": "agree"}, "reaction_energy_eV": {"rev-vdW-DF2": 0.58, "r²SCAN+rVV10": 0.33, "optB88-vdW": 0.72, "RPBE": 1.03, "range": "0.70 eV, 105% of their mean size (0.39 eV without RPBE)", "signs": "agree"}, "rates": {"about": "By transition-state theory, at kT/h over the highest in free energy of the top and the two sides, with no tunnelling, diffusion or count of equivalent paths. Where two fragments meet, a constant is per site, and is to be multiplied by both coverages. The adsorbate's atoms vibrate harmonically on a rigid slab, with imaginary modes and those under 50 cm⁻¹ raised to that, which understates the entropy of what is loosely bound.", "°C": [200, 300, 400], "forward": {"rev-vdW-DF2_zero_point_change_to_the_top_eV": -0.14, "rev-vdW-DF2_prefactor_over_the_top_at_300_°C_per_s": "5.3e+10", "log10_rate_constant_per_s": {"rev-vdW-DF2": [-2.3, 0.0, 1.6], "r²SCAN+rVV10": [-1.7, 0.5, 2.0], "optB88-vdW": [-3.4, -1.0, 0.8], "RPBE": [-5.6, -2.7, -0.7], "range": [3.9, 3.2, 2.7], "range_without_RPBE": [1.7, 1.5, 1.2]}}, "backward": {"rev-vdW-DF2_zero_point_change_to_the_top_eV": 0.01, "rev-vdW-DF2_prefactor_over_the_top_at_300_°C_per_s": "5.7e+13", "log10_rate_constant_per_s": {"rev-vdW-DF2": [5.3, 6.8, 7.9], "r²SCAN+rVV10": [3.2, 5.1, 6.5], "optB88-vdW": [5.7, 7.1, 8.2], "RPBE": [6.8, 8.1, 9.0], "range": [3.6, 3.0, 2.5], "range_without_RPBE": [2.5, 2.0, 1.7]}}, "from_the_gas": {"about": "Of an ideal gas that is trapped at every collision, and then either leaves or takes this step, on 15 sites a nm².", "collisions_per_site_and_s_at_10_Pa": [20000.0, 18000.0, 17000.0], "log10_chance_per_collision": {"rev-vdW-DF2": [-14.0, -11.7, -10.1], "r²SCAN+rVV10": [-13.3, -11.1, -9.6], "optB88-vdW": [-14.8, -12.4, -10.7], "RPBE": [-19.0, -15.9, -13.6], "range": [5.7, 4.8, 4.0], "range_without_RPBE": [1.5, 1.3, 1.1]}}}, "in_rev-vdW-DF2": {"apart": {"CH4*": "no bond to the slab", "CH3*": "C to 1 Al and 2 Ni", "H*": "H to 1 Al and 2 Ni"}, "along_the_path": {"before": {"eV_against_the_top_on_the_structures_mesh": -1.35, "parting_C1–H3_Å": 1.1, "bonded": "no bond to the slab"}, "top": {"eV_against_the_top_on_the_structures_mesh": 0.0, "parting_C1–H3_Å": 1.61, "bonded": "C to 1 Ni; H to 1 Ni"}, "after": {"eV_against_the_top_on_the_structures_mesh": -0.7, "parting_C1–H3_Å": 3.12, "bonded": "C to 1 Al and 1 Ni; H to 1 Al and 2 Ni"}}, "at_the_top": {"bonds_to_the_slab_Å": {"C1–Ni(s)": [2.15], "H3–Ni(s)": [1.55]}, "own_bonds_Å": {"C1–H2": 1.09, "C1–H4": 1.1, "C1–H5": 1.1}, "bader_charge_e": -0.24, "bader_charges_e": {"C1": -0.21, "H2": 0.04, "H3": -0.1, "H4": 0.01, "H5": 0.01}, "work_function_eV": {"clean": 4.89, "with_it": 4.59}, "d_band_centre_of_the_bonded_atoms_when_clean_eV": -1.53, "largest_move_of_a_slab_atom_Å": 0.25, "wavenumbers_cm-1": "1029i 83 115 129 310 353 744 822 1163 1400 1407 1634 2946 3034 3056", "structure_Å": "C1 0.00 0.00 2.22; H2 -0.57 -0.92 2.39; H3 0.63 0.89 1.04; H4 -0.54 0.85 2.66; H5 0.99 -0.09 2.69; Ni(s) -0.06 -0.11 0.07"}}, "notes": ["No barrier was sought between the gas and its adsorbed state."], "run_times": ["a search for a fragment's poses with the learned potential PET-MAD (69 atoms): 105 s on 16 vCPUs (AMD EPYC).", "a search for a step's saddles with the learned potential PET-MAD (69 atoms): 1,048 s on 16 vCPUs (AMD EPYC).", "rev-vdW-DF2 search for a saddle and its ends in our DFT code, with the learned potential PET-MAD choosing the steps (69 atoms): 524 s on 16 vCPUs (AMD EPYC).", "rev-vdW-DF2 relaxation of a slab in our DFT code (64 atoms): 23 s on 16 vCPUs (AMD EPYC).", "rev-vdW-DF2 single point on a slab in our DFT code, with a search for lower electronic states, 3 runs (64 to 69 atoms): 11 to 220 s each on 16 vCPUs (AMD EPYC).", "r²SCAN+rVV10 single point on a slab in our DFT code, with a search for lower electronic states, 2 runs (64 to 69 atoms): 71 to 132 s each on 16 vCPUs (AMD EPYC).", "optB88-vdW single point on a slab in our DFT code, with a search for lower electronic states, 2 runs (64 to 69 atoms): 18 to 32 s each on 16 vCPUs (AMD EPYC).", "RPBE single point on a slab in our DFT code, with a search for lower electronic states, 2 runs (64 to 69 atoms): 17 to 32 s each on 16 vCPUs (AMD EPYC).", "searches for saddles and their ends with a learned potential, and not DFT (69 atoms): 20 s on one shared H100.", "rev-vdW-DF2 force constants of an adsorbate by finite differences in our DFT code (69 atoms): 329 s on 16 vCPUs (AMD EPYC)."]}